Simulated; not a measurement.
{"formula": "VCu5Zn4", "space_group": "P4/mmm", "property": "altermagnetism and spin splitting", "method": {"name": "r²SCAN", "program": "dft", "known_error": "Its classing of a given order agreed with a second analysis for all 137 antiferromagnets in our tests, so it is as sure as the calculated order and structure."}, "notes": ["In the calculated order, spins are opposed in all of the V–V pairs at 2.76 Å and in none at 3.91 Å. The real crystal's pattern can be another.", "The remaining notes are on the crystal's structure and ground state.", "r²SCAN can give a metal moments that are too large, or that the real one lacks, and can choose the wrong order."], "structure": {"cell": {"a": 2.762, "c": 16.461}, "sites": [["V", "1a", 0, 0, 0], ["Cu", "1d", 0.5, 0.5, 0.5], ["Cu", "2h", 0.5, 0.5, 0.1066], ["Cu", "2h", 0.5, 0.5, 0.3032], ["Zn", "2g", 0, 0, 0.2037], ["Zn", "2g", 0, 0, 0.4019]], "relaxed_in": "r²SCAN", "starting_structure": "a calculated one from the Alexandria database"}, "values": {"is_altermagnet": false, "largest_spin_moment_within_a_sphere_μB": 1.72}, "ground_state": {"method": "r²SCAN", "program": "dft", "energy_above_hull_meV_per_atom": 32, "magnetic_order": "antiferromagnetic"}, "notes_on_the_results": {"notes": ["It isn't an altermagnet, since a translation takes one spin's atoms to the other's, which makes the two spins' bands the same at every k-point. None of the orders that were searched is one."]}}